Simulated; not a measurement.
{"formula": "Bi3SiS6", "space_group": "Cmc2_1", "property": "orbital make-up of the electronic states", "method": {"name": "r²SCAN+rVV10, with Löwdin's projections of the states", "program": "our DFT code", "known_error": "In our tests on 61 crystals, our DFT code and VASP agreed within 0.05 eV on a centre and 1 point on a share nine times in ten, but another choice of orbitals often changes a share by 10 to 60% of itself, and typically moves a centre by 0.1 eV, or by 0.3 for an early metal's d and 0.7 for a metal's p."}, "notes": ["Our DFT code projects the states on free atoms' orbitals, made orthogonal by Löwdin's method, and our own script averages over energy, so counts and shares are approximate.", "A shell's centre is the mean energy of the middle 80% of its filled states, over all its element's atoms, and its marks are the means around their 10% and 90% points. Its count includes its share of the bonds, so a formally empty shell has one too.", "Energies are from the Fermi level, and states are counted down to −17 eV. A shell may have gaps between its marks, so its centre is a mean and needn't be a level. Weight in a distant band can pull a mark far out, and the centre too.", "Densities of states are of both spins, and are converged to about 5%, except beside narrow peaks and in dips. Those at the Fermi level are averaged over about 0.1 eV, so beside a steep edge they take in its tail.", "The rest of the states lies in shells that aren't named, such as most elements' outer s, or in no orbital, as between the atoms.", "These states are calculated without spin–orbit coupling, which would split Bi 6p."], "structure": {"cell": {"a": 10.845, "b": 13.661, "c": 6.671}, "sites": [["Bi", "4a", 0, 0.0974, 0], ["Bi", "8b", 0.1875, 0.3986, 0.0616], ["Si", "4a", 0, 0.3041, 0.6178], ["S", "4a", 0, 0.2829, 0.3063], ["S", "4a", 0, 0.4528, 0.7253], ["S", "8b", 0.1602, 0.2424, 0.7597], ["S", "8b", 0.1607, 0.0199, 0.2893]], "relaxed_in": "r²SCAN+rVV10", "starting_structure": "a calculated one from the Alexandria database"}, "values": {"filled_shells": {"Bi 6s": {"electrons_per_atom": 2.0, "centre_eV": -11.66, "lower_mark_eV": -15.0, "upper_mark_eV": -5.2}, "Bi 6p": {"electrons_per_atom": 2.2, "centre_eV": null, "lower_mark_eV": null, "upper_mark_eV": -1.6}, "Si 3p": {"electrons_per_atom": 2.2, "centre_eV": null, "lower_mark_eV": null, "upper_mark_eV": -4.3}, "S 3p": {"electrons_per_atom": 4.6, "centre_eV": -4.24, "lower_mark_eV": -7.3, "upper_mark_eV": -2.5}}, "states_at_the_fermi_level_per_eV_per_atom": 0.47, "mean_states_per_eV_per_atom_in_ranges_from_the_fermi_level": {"−1.5 to 0 eV": 0.067, "−0.3 to 0 eV": 0.32, "0 to 0.3 eV": 0.4, "0 to 1.5 eV": 0.55}, "shares_at_the_fermi_level_percent": {"Bi 6p": 65, "S 3p": 18, "Si 3p": 2, "the rest": 15}, "states_at_the_fermi_level_per_eV_per_atom_of_its_element": {"Bi 6s": 0.006, "Bi 6p": 1.01, "Si 3p": 0.1, "S 3p": 0.14}}, "ground_state": {"method": "r²SCAN+rVV10", "program": "our DFT code", "energy_above_hull_meV_per_atom": 99, "magnetic_order": "none"}, "notes_on_the_results": {"notes": ["Part of Bi 6p lies far down, among the s bands, which pull its lower mark down to −12.6 eV, and can pull its centre too, which comes out at −5.54 eV, so neither is given as a value.", "Part of Si 3p lies far down, among the s bands, which pull its lower mark down to −14.6 eV, and can pull its centre too, which comes out at −8.65 eV, so neither is given as a value.", "Within 1.5 eV of the Fermi level the density of states, per eV and atom and averaged over about 0.1 eV, is highest (0.75) at +1.30 eV. Unaveraged, it is under 0.002, as in a gap or a very light band, from about −2.18 to −0.48 eV.", "The remaining notes are on the crystal's structure and ground state.", "Spin–orbit coupling takes the ground state's density of states at the Fermi level from 0.47 to 0.30 per eV per atom."]}, "run_times": {"this_property": ["Our DFT code, r²SCAN+rVV10 single point with density of states (20 atoms, 150 k-points, 640-point k-mesh for the density of states): 82 s on 16 vCPUs (AMD EPYC)."]}}